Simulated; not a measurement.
{"formula": "TaRhAu2", "space_group": "Pmma", "property": "relaxed structure and formation energy", "method": {"name": "r²SCAN", "program": "our DFT code", "known_error": "On alloys and other crystals with few anions or none in our tests, it missed measured formation enthalpies by 0.05 eV per atom and volumes by 1.5% on average. Its competing phases and elements may have used any of our builds. Put on one zero, their energies agreed within 0.13 meV per atom in nine of ten, but about one magnetic run in fifty ended in another state."}, "notes": ["DFT took every step of the relaxation. No distortion of lower symmetry was looked for, except any that an order of spins or orbitals brings, so the crystal may be unstable against one.", "The values with spin–orbit coupling rest on a further run, with no atom moved. All the others leave it out. In our tests on six compounds, our DFT code and VASP differed by 0.01 eV per atom on average in the coupling's effect on the formation energy.", "The hull is built from a list of measured and predicted phases of these elements, in the same method. Most of those were relaxed by a learned potential and then loosely by DFT, which in a few left the potential's cell as it was.", "In our tests the cohesive energies of 22 transition metals missed by 0.4 eV per atom on average, and a compound carries its elements' errors in proportion.", "The states at the Fermi level are averaged over about 0.1 eV.", "A label such as Au1 counts that element's sites, in the structure's order.", "The formation energy is relative to bcc Ta, fcc Rh and fcc Au.", "Our list of phases has no other structure of this formula, so none was compared."], "caution": "Some of these results are doubtful; see the notes after them.", "structure": {"cell": {"a": 4.438, "b": 3.318, "c": 9.109}, "sites": [["Ta", "2e", 0.25, 0, 0.1349], ["Rh", "2f", 0.25, 0.5, 0.9131], ["Au", "2e", 0.25, 0, 0.6617], ["Au", "2f", 0.25, 0.5, 0.3905]], "relaxed_in": "r²SCAN", "before_relaxation": {"source": "a calculated one from the Alexandria database", "space_group": "Pmma", "cell": {"a": 4.443, "b": 3.386, "c": 9.145}, "sites": [["Ta", "2e", 0.25, 0, 0.1337], ["Rh", "2f", 0.25, 0.5, 0.9116], ["Au", "2e", 0.25, 0, 0.6608], ["Au", "2f", 0.25, 0.5, 0.3893]]}}, "values": {"formation_energy_eV_per_atom": -0.251, "energy_above_hull_meV_per_atom": 45, "cohesive_energy_eV_per_atom": 5.31, "band_gap_eV": 0.0, "states_at_fermi_level_per_eV_per_atom": 0.29, "unenhanced_sommerfeld_coefficient_mJ_per_K2_per_mol_of_atoms": 0.68, "density_g_per_cm3": 16.78, "volume_Å3_per_atom": 16.77, "magnetic_order": "none", "formation_energy_with_spin_orbit_eV_per_atom": -0.262, "band_gap_with_spin_orbit_eV": 0.0, "states_at_fermi_level_with_spin_orbit_per_eV_per_atom": 0.3, "dimensions_of_bonding": 3, "is_polar": false, "nearest_neighbours_Å": {"Ta–Rh": 2.61, "Au–Au": 2.81}, "neighbours": {"Ta": "6 Rh (2 at 2.61 and 4 at 2.80 Å), 4 Au (2 at 2.86 and 2 at 2.89 Å) and 4 Ta (2 at 3.31 and 2 at 3.32 Å)", "Rh": "6 Ta (2 at 2.61 and 4 at 2.80 Å), 2 Rh at 2.73 Å and 2 Au at 2.83 Å", "Au1": "8 Au (4 at 2.81, 2 at 2.98 and 2 at 3.32 Å), 2 Rh at 2.83 Å and 2 Ta at 2.89 Å", "Au2": "10 Au (4 at 2.81, 4 at 2.98 and 2 at 3.32 Å) and 2 Ta at 2.86 Å"}, "lowest_mixture_of_other_formulas": [{"formula": "TaRhAu", "space_group": "I4mm", "share_of_atoms": 0.75, "formation_energy_eV_per_atom": -0.395, "structure_is_from": "Alexandria"}, {"formula": "Au", "share_of_atoms": 0.25}], "energy_above_that_mixture_meV_per_atom": 45}, "notes_on_the_results": {"notes": ["Started from a learned potential's guess instead, DFT relaxes the crystal into another form, which isn't clearly lower.", "No lower state came from starting with parallel spins.", "Its electrons could fill whole bands, but these overlap the next by at least 1.43 eV."]}, "run_times": {"relaxation_and_ground_state": ["The learned potential PET-MAD, first guess at the structure, which DFT may not use (8 atoms): 15 s on 4 vCPUs (AMD EPYC).", "Our DFT code, r²SCAN single point, 14 runs (8 atoms): from 9 s (240 k-points, light settings) to 23 s (672 k-points) on 4 vCPUs (AMD EPYC), summing to 3.5 min.", "Our DFT code, r²SCAN single point, 5 runs (16 atoms, spin-polarised, light settings): from 7 s (120 k-points) to 17 s (144 k-points) on 16 vCPUs (AMD EPYC), summing to 64 s.", "Our DFT code, r²SCAN relaxation, 2 runs (8 atoms, 288 k-points, 6 steps): 11 to 12 s each on 16 vCPUs (AMD EPYC).", "Our DFT code, r²SCAN relaxation (8 atoms, 96 k-points, 5 steps): 12 s on 4 vCPUs (AMD EPYC).", "Our DFT code, r²SCAN single point with band energies (8 atoms, 324 k-points, bands at 300 k-points): 12 s on 16 vCPUs (AMD EPYC).", "Our DFT code, r²SCAN single point with density of states (8 atoms, 180 k-points, 1,440-point k-mesh for the density of states): 10 s on 16 vCPUs (AMD EPYC).", "Our DFT code, r²SCAN+SOC single point with density of states (8 atoms, 180 k-points, 1,440-point k-mesh for the density of states): 23 s on 16 vCPUs (AMD EPYC).", "Together these used 51 vCPU-minutes."]}}